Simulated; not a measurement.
{"formula": "Sr3Rh4Sn13", "space_group": "Pm-3n", "property": "orbital make-up of the electronic states", "method": {"name": "r²SCAN, with Löwdin's projections of the states", "program": "our DFT code", "known_error": "In our tests on 61 crystals, our DFT code and VASP agreed within 0.05 eV on a centre and 1 point on a share nine times in ten, but another choice of orbitals often changes a share by 10 to 60% of itself, and typically moves a centre by 0.1 eV, or by 0.3 for an early metal's d and 0.7 for a metal's p."}, "notes": ["Our DFT code projects the states on free atoms' orbitals, made orthogonal by Löwdin's method, and our own script averages over energy, so counts and shares are approximate.", "A shell's centre is the mean energy of the middle 80% of its filled states, over all its element's atoms, and its marks are the means around their 10% and 90% points. Its count includes its share of the bonds, so a formally empty shell has one too.", "Energies are from the Fermi level, and states are counted down to −12 eV, or −17 for Sn 5s and Sn 5p. A shell may have gaps between its marks, so its centre is a mean and needn't be a level. Weight in a distant band can pull a mark far out, and the centre too.", "Densities of states are of both spins, and are converged to about 5%, except beside narrow peaks and in dips. Those at the Fermi level are averaged over about 0.1 eV, so beside a steep edge they take in its tail.", "The rest of the states lies in shells that aren't named, such as most elements' outer s, or in no orbital, as between the atoms. Most metals' empty p shells aren't projected on, so their neighbours' counts and shares take in part of that weight.", "The empty d shell of Sr is projected on for the shares, and not for the counts.", "The d shell of Sr is wide enough to take in part of the neighbours' states, so its weight at the Fermi level can be too high.", "These states are calculated without spin–orbit coupling, which would split Sn 5p."], "structure": {"cell": {"a": 9.865}, "sites": [["Sr", "6c", 0.25, 0, 0.5], ["Rh", "8e", 0.25, 0.25, 0.25], ["Sn", "2a", 0, 0, 0], ["Sn", "24k", 0, 0.1535, 0.2993]], "relaxed_in": "r²SCAN", "starting_structure": "a measured one from the Crystallography Open Database"}, "values": {"filled_shells": {"Rh 4d": {"electrons_per_atom": 8.5, "centre_eV": -2.72, "lower_mark_eV": -4.4, "upper_mark_eV": -1.4}, "Sn 5s": {"electrons_per_atom": 1.6, "centre_eV": -7.19, "lower_mark_eV": -9.7, "upper_mark_eV": -2.6}, "Sn 5p": {"electrons_per_atom": 2.6, "centre_eV": -2.97, "lower_mark_eV": -7.3, "upper_mark_eV": -0.7}}, "states_at_the_fermi_level_per_eV_per_atom": 0.48, "mean_states_per_eV_per_atom_in_ranges_from_the_fermi_level": {"−1.5 to 0 eV": 0.54, "−0.3 to 0 eV": 0.31, "0 to 0.3 eV": 0.47, "0 to 1.5 eV": 0.36}, "shares_at_the_fermi_level_percent": {"Sn 5p": 59, "Rh 4d": 15, "Sn 5s": 12, "Sr 4d": 10, "the rest": 5}, "states_at_the_fermi_level_per_eV_per_atom_of_its_element": {"Sr 4d": 0.31, "Rh 4d": 0.35, "Sn 5s": 0.084, "Sn 5p": 0.43}}, "ground_state": {"method": "r²SCAN", "program": "our DFT code", "energy_above_hull_meV_per_atom": 5, "magnetic_order": "none"}, "notes_on_the_results": {"notes": ["Within 1.5 eV of the Fermi level the density of states, per eV and atom and averaged over about 0.1 eV, is highest (1.00) at −1.35 eV. Within 1.5 eV of the Fermi level it is lowest (0.25) at −0.25 eV."]}, "run_times": {"this_property": ["Our DFT code, r²SCAN single point with density of states, 2 runs (40 atoms, 4×4×4 k-mesh, 7×7×7 k-mesh for the density of states): 89 to 99 s each on 16 vCPUs (AMD EPYC).", "Of these, the runs added for the analysis of the shells (methods run: r²SCAN) used 24 vCPU-minutes.", "Of these, the runs added for the analysis of the Fermi level (methods run: r²SCAN) used 26 vCPU-minutes.", "A calculation may also rest on runs that weren't added for it."]}}